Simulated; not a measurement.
{"formula": "CsNiScF6", "space_group": "Imma", "property": "orbital make-up of the electronic states", "method": {"name": "r²SCAN+U (U = 2.4 eV on Ni), with Löwdin's projections of the states", "program": "our DFT code", "known_error": "In our tests on eleven compounds of Cr to Ni, VASP's U, which acts on other orbitals than our DFT code's, gave the d states 1 to 9 points more of the valence edge, in one made the lowest empty state another band's, and moved the d states' centre up by up to 0.4 eV and the anion's p down by up to 0.6 in the five where those were compared, while another choice of orbitals often changes a share by 10 to 60% of itself."}, "notes": ["Our DFT code projects the states on free atoms' orbitals, made orthogonal by Löwdin's method, and our own script averages over energy, so counts and shares are approximate.", "A shell's centre is the mean energy of the middle 80% of its filled states, over all its element's atoms, and its marks are the means around their 10% and 90% points. Its count includes its share of the bonds, so a formally empty shell has one too.", "What a shell has below the lowest energy that is counted, as in the 2s bands of N, O and F, is left out, so its count can be short.", "Energies are from the valence-band top, and states are counted down to −12 eV, or −17 for Cs 5p. A shell may have gaps between its marks, so its centre is a mean and needn't be a level. Weight in a distant band can pull a mark far out, and the centre too.", "The U lowers the filled states of the shell that it acts on and raises the empty ones, so these figures depend on its size.", "The shares of the highest filled and the lowest empty state are means over any states that are degenerate with them. Those within 0.3 eV can differ, since a flatter band nearby can outweigh that state.", "The rest of the states lies in shells that aren't named, such as most elements' outer s, or in no orbital, as between the atoms. Most metals' empty p shells aren't projected on, so their neighbours' counts and shares take in part of that weight.", "The empty d shell of Cs isn't projected on, so the other atoms' shares take in part of that weight.", "The d shell of Sc is wide enough to take in part of the neighbours' states, so its weight in the filled states can be too high.", "These states are calculated without spin–orbit coupling, which would split Cs 5p.", "The remaining notes are on the crystal's structure and ground state.", "In our tests on five chlorides and bromides, the gap in r²SCAN with a U was up to 1.5 eV too narrow. We have tested no fluoride, whose gap may be several eV too narrow.", "r²SCAN+U can choose the wrong magnetic order, or give one to a crystal that really has none."], "values": {"filled_shells": {"Cs 5p": {"electrons_per_atom": 6.0, "centre_eV": -6.36, "lower_mark_eV": -6.5, "upper_mark_eV": -5.8}, "Ni 3d": {"electrons_per_atom": 8.1, "centre_eV": -1.63, "lower_mark_eV": -4.7, "upper_mark_eV": -0.2}, "Sc 3d": {"electrons_per_atom": 1.0, "centre_eV": -4.2, "lower_mark_eV": -5.3, "upper_mark_eV": -2.5}, "F 2p": {"electrons_per_atom": 5.7, "centre_eV": -3.33, "lower_mark_eV": -4.8, "upper_mark_eV": -1.7}}, "shares_within_0.3_eV_of_the_valence_band_top_percent": {"Ni 3d": 68, "F 2p": 30, "the rest": 1}, "shares_within_0.3_eV_of_the_conduction_band_bottom_percent": {"Ni 3d": 65, "Sc 3d": 27, "F 2p": 6, "the rest": 3}, "shares_of_the_highest_filled_state_percent": {"Ni 3d": 61, "F 2p": 37, "the rest": 1}, "shares_of_the_lowest_empty_state_percent": {"Ni 3d": 70, "Sc 3d": 25, "F 2p": 3, "the rest": 2}}, "structure": {"cell": {"a": 7.382, "b": 7.603, "c": 10.566}, "sites": [["Cs", "4e", 0, 0.25, 0.6031], ["Ni", "4c", 0.25, 0.25, 0.25], ["Sc", "4a", 0, 0, 0], ["F", "4e", 0, 0.25, 0.316], ["F", "4e", 0, 0.25, 0.9291], ["F", "16j", 0.1965, 0.0595, 0.1224]], "relaxed_in": "r²SCAN+U (U = 2.4 eV on Ni)", "starting_structure": "a calculated one from the Alexandria database"}, "ground_state": {"method": "r²SCAN+U", "program": "our DFT code", "energy_above_hull_meV_per_atom": 0, "magnetic_order": "antiferromagnetic"}, "notes_on_the_results": {"notes": ["The highest energy at which Cs 5p holds most of the states is −6.13 eV, and the next band begins 0.65 eV above that."]}, "run_times": {"this_property": ["Our DFT code, r²SCAN+U single point with density of states (36 atoms, 48 k-points, 384-point k-mesh for the density of states, spin-polarised): 8.4 min on 16 vCPUs (Intel Xeon)."]}}